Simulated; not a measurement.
{"material": "amorphous Si₇₀C₁₇B₁₃ at 2.314 g/cm³", "nominal_atomic_percent": {"B": 13.0, "C": 17.0, "Si": 70.0}, "how_its_cells_were_made": "Learned potentials (NEPs) cooled 6 melts of about 100 atoms (starting temperature 2800 to 3400 K) at 6.2 to 25 K/ps, at the stated density. Of several coolings of each, the amorphous one of lowest energy was annealed by the learned potential PET-MAD. The amorphous ones were 4 from NEP89 and 2 from the NEP fitted to PBEsol. VASP, in r²SCAN+rVV10 without spin, then relaxed each glass's atoms at 0 K. Springs hindered gas molecules from forming while it was hot. The density is an input. So fast a quench leaves far more dangling bonds than a real film has, and the composition may really crystallise or unmix.", "cell": "Number 4 of 6. One cell's values scatter about the glass's.", "atoms_in_the_cell": {"B": 14, "C": 17, "Si": 71}, "structure": {"method": "A learned potential's quench, last relaxed in r²SCAN+rVV10 by our DFT code.", "cubic_cell_side_angstrom": 11.902, "positions_angstrom": {"B": [[4.29, 10.6, 6.7], [7.73, 11.74, 8.76], [8.78, 6.15, 0.6], [0.0, 3.24, 1.51], [7.5, 4.17, 11.47], [0.74, 6.61, 3.35], [5.76, 4.77, 1.28], [6.27, 8.29, 8.06], [8.34, 9.12, 10.88], [10.25, 4.61, 8.51], [9.4, 4.17, 7.07], [0.79, 4.54, 3.11], [3.24, 0.79, 1.45], [4.3, 3.58, 4.88]], "C": [[11.15, 4.19, 0.54], [8.6, 5.33, 11.14], [8.58, 2.8, 7.23], [6.04, 1.07, 11.07], [8.9, 4.12, 2.64], [4.37, 5.06, 2.04], [11.51, 5.59, 3.45], [5.92, 4.16, 11.72], [8.4, 2.85, 11.79], [8.95, 0.58, 9.45], [1.43, 4.05, 1.79], [6.48, 0.76, 8.19], [3.21, 2.76, 3.88], [10.28, 3.42, 9.46], [4.05, 11.84, 2.5], [9.43, 4.9, 5.69], [3.49, 2.17, 0.76]], "Si": [[9.91, 8.22, 6.76], [10.4, 10.39, 5.93], [0.62, 11.38, 6.83], [5.01, 0.76, 9.44], [0.31, 5.66, 8.63], [3.71, 6.71, 1.22], [1.48, 3.25, 4.44], [11.64, 11.53, 2.14], [1.44, 10.92, 9.03], [6.95, 6.53, 4.07], [4.88, 8.58, 9.6], [3.97, 4.69, 6.6], [9.79, 1.95, 8.42], [1.71, 7.37, 4.99], [2.17, 2.5, 11.25], [6.08, 8.66, 3.99], [8.39, 6.46, 5.92], [11.57, 9.66, 10.03], [2.19, 4.23, 8.06], [7.56, 10.4, 3.53], [0.07, 7.04, 6.7], [0.65, 3.51, 6.52], [6.56, 11.41, 0.13], [10.77, 1.7, 2.22], [11.32, 9.96, 3.76], [11.22, 5.26, 5.35], [10.31, 5.17, 1.96], [3.17, 3.49, 2.12], [11.44, 1.51, 6.75], [1.66, 11.46, 0.84], [8.23, 11.52, 5.51], [6.3, 9.16, 11.45], [9.85, 3.86, 11.2], [5.77, 4.61, 8.15], [8.09, 2.0, 5.57], [9.47, 9.62, 2.2], [7.06, 2.63, 8.32], [1.02, 4.52, 0.01], [7.59, 5.43, 2.12], [7.58, 9.64, 8.93], [1.52, 7.64, 1.82], [5.35, 2.39, 0.39], [3.6, 6.72, 10.68], [0.02, 8.19, 11.87], [3.82, 10.61, 8.74], [2.68, 11.16, 5.54], [7.7, 1.8, 10.45], [1.21, 6.49, 10.65], [10.36, 11.71, 10.54], [8.91, 10.8, 0.16], [9.72, 8.33, 9.27], [8.99, 6.06, 9.45], [5.97, 11.7, 2.32], [3.69, 0.94, 4.11], [11.18, 2.21, 4.46], [9.5, 8.0, 0.43], [5.14, 8.76, 6.31], [9.22, 3.61, 4.37], [5.78, 2.14, 4.86], [7.18, 6.47, 7.95], [3.24, 10.14, 2.06], [3.88, 6.82, 5.59], [3.5, 2.78, 9.43], [5.98, 11.84, 6.53], [6.48, 2.0, 2.52], [5.04, 8.59, 1.74], [0.79, 0.56, 10.74], [1.78, 9.48, 3.96], [4.84, 5.34, 3.94], [4.76, 4.64, 10.26], [8.6, 2.5, 1.72]]}}, "density": {"method": "It's an input.", "g_per_cm3": 2.31}, "pressure": {"method": "The static pressure at that density, in r²SCAN+rVV10 by our DFT code.", "known_error": "It was within 1.5 GPa of VASP's in 19 films. It depends on the quench, and isn't a prediction of a deposited film's stress.", "gpa": -3.6}, "thermal_conductivity": {"method": "Calculated by the harmonic theory of Allen and Feldman, in r²SCAN+rVV10 without spin, by our plane-wave PAW DFT code. That relaxed the cell's atoms again at its volume, to 0.003 eV/Å, and found its force constants by perturbation theory, at 500 eV and the k-point (¼, ¼, ¼). They were interpolated to 4×4×4 wavevectors. The long-ranged forces of the Born charges are left out in this cell, where the filled and empty levels at that k-point, which may be a defect's, lie within 0.5 eV, and the levels there are smeared by 0.05 eV. A mode's diffusivity sums its couplings to the others by the heat flux, and we gave that sum's delta function a Gaussian's standard deviation of 1.2 meV, which is four spacings of the lower half of the modes. The modes have Bose–Einstein statistics, and the structure is frozen at every temperature. Anharmonicity, the long free paths of sound waves, any electrons' heat and a film's interfaces are left out.", "known_error": "It failed its check, and can read far too low. For 17 films of silicon nitride, silicon and carbon at room temperature, it gave a median 0.7 of the measured value, and 0.4 to 1.0 for eight in ten. It told them apart no better than one constant does. Hydrogenated silicon came out at a third of the measured value, and a bulk diamond-like carbon at under a tenth. Three carbon films read 0.8 to 1.5 at room temperature, and 0.4 to 0.9 at 100 K.", "cautions": ["Some of these results are doubtful; see the notes after them."], "at_300_k_w_per_m_k": 0.787, "along_x_y_and_z_at_300_k_w_per_m_k": [0.847, 0.708, 0.805], "by_temperature_w_per_m_k": {"100 K": 0.435, "150 K": 0.596, "200 K": 0.691, "250 K": 0.749, "300 K": 0.787, "400 K": 0.828, "500 K": 0.85, "600 K": 0.862}, "notes_on_the_results": {"cautions": ["In this cell, halving or doubling the Gaussian changes the value at 100 K by 17%."]}}, "run_times": ["r²SCAN+rVV10 relaxation, perturbation theory and Allen–Feldman sums in our DFT code (102 atoms): 648 s on 16 vCPUs (AMD EPYC)."]}